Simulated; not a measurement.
{"formula": "K4Nb6O17", "space_group": "Pnma", "property": "the gap and the moments in a hybrid functional", "method": {"name": "a hybrid functional, starting from the crystal as relaxed in r²SCAN", "program": "dft", "settings": {"hybrid": "r2SCAN0"}, "run_in": "r²SCAN0", "as_run": ["The DFT code calculated the crystal as relaxed in r²SCAN, with no atom moved, in r²SCAN0, which has 25% exact exchange at every range, with the rest of exchange and correlation from r²SCAN."], "in_general": "Bands and any moments are made self-consistent in the hybrid from the ground state's magnetic order, with atoms held and without spin–orbit coupling. The less a crystal screens, the more exact exchange it needs. In our tests against 125 nonmagnetic solids' measured gaps, HSE06 was mostly nearer where PBE0 gave under 5 eV, which averaged 0.5 too wide. PBE0 was nearer above. Beyond 6.5 eV both fell short. The DFT code gives the levels and the moments, and our own scripts find the band edges among them."}, "notes": ["The DFT code calculated the crystal as relaxed in r²SCAN, with no atom moved, in r²SCAN0, which has 25% exact exchange at every range, with the rest of exchange and correlation from r²SCAN."], "values": {"band_gap_by_r²SCAN0_in_eV": 5.4}, "structure": {"cell": {"a": 33.088, "b": 7.829, "c": 6.496}, "sites": [["K", "4c", 0.0192, 0.25, 0.2214], ["K", "4c", 0.084, 0.25, 0.6629], ["K", "4c", 0.2174, 0.25, 0.3479], ["K", "4c", 0.281, 0.25, 0.8466], ["Nb", "4c", 0.4051, 0.25, 0.3574], ["Nb", "4c", 0.4514, 0.25, 0.8143], ["Nb", "8d", 0.1259, 0.0069, 0.2341], ["Nb", "8d", 0.1748, 0.0025, 0.7907], ["O", "4c", 0.0036, 0.25, 0.6286], ["O", "4c", 0.1199, 0.25, 0.211], ["O", "4c", 0.1694, 0.25, 0.7727], ["O", "4c", 0.3424, 0.25, 0.2813], ["O", "4c", 0.3805, 0.25, 0.6946], ["O", "4c", 0.4296, 0.25, 0.1056], ["O", "4c", 0.4545, 0.25, 0.5107], ["O", "8d", 0.068, 0.5118, 0.3057], ["O", "8d", 0.1087, 0.5125, 0.9091], ["O", "8d", 0.1488, 0.0033, 0.4937], ["O", "8d", 0.1793, 0.5018, 0.0889], ["O", "8d", 0.2255, 0.5238, 0.707]], "relaxed_in": "r²SCAN", "starting_structure": "a measured one from the Crystallography Open Database"}, "notes_on_the_results": {"notes": ["Band gap (r²SCAN0): 5.40 eV, direct, at Γ. The valence bands are as high at a point near k = (0, 0, 0.22), to within 0.01 eV. r²SCAN's own gap is 3.31 eV, and direct. Here k is in the reciprocal axes of the conventional cell."]}, "run_times": {"this_calculation": ["r²SCAN0 single point with band energies (108 atoms, 9 k-points, bands at 1 k-point): 3.5 min on 32 vCPUs (AMD EPYC)."]}}